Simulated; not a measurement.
{"formula": "NaMnAs", "space_group": "P4/nmm", "property": "electric field gradients and quadrupole couplings", "method": {"name": "r²SCAN", "program": "dft", "known_error": "In our tests on 74 crystals, none a known magnet or with a U, 83 quadrupole couplings lay typically 10% from the measured ones, but small ones can be far off, and in four salts with nearly degenerate d orbitals Fe's Mössbauer splittings were mostly 1.6 to 3 times too large."}, "notes": ["The gradients are for atoms at rest. Vzz is the tensor's principal value of largest size. A coupling is the size of eQVzz/h, for the isotope's tabulated quadrupole moment Q (Stone, IAEA, INDC(NDS)-0833, 2021).", "The gradients are those of the magnetic state, whose order, uneven filling of the orbitals or slight distortion can give a site a gradient or an asymmetry that the structure's symmetry forbids. Where it makes a site's atoms differ, the largest is given. An NQR line leaves out the hyperfine field of that order, which would split it.", "The remaining notes are on the crystal's structure and ground state.", "r²SCAN can choose the wrong magnetic order, or give one to a crystal that really has none."], "caution": "The crystal's structure or ground state is in some doubt; see the notes after the results.", "structure": {"origin_choice": 2, "cell": {"a": 4.178, "c": 7.042}, "sites": [["Na", "2c", 0.25, 0.25, 0.3561], ["Mn", "2a", 0.75, 0.25, 0], ["As", "2c", 0.25, 0.25, 0.7877]], "relaxed_in": "r²SCAN", "starting_structure": "a measured one from the Crystallography Open Database"}, "values": {"sites": {"Na": {"Vzz_1e21_V_per_m2": -0.29, "asymmetry": 0.0, "isotope": "23Na", "quadrupole_coupling_size_MHz": 0.723, "highest_NQR_line_MHz": 0.361}, "Mn": {"Vzz_1e21_V_per_m2": 1.82, "asymmetry": 0.0, "isotope": "55Mn", "quadrupole_coupling_size_MHz": 14.5, "highest_NQR_line_MHz": 4.36}, "As": {"Vzz_1e21_V_per_m2": -1.41, "asymmetry": 0.0, "Vzz_axis": "along c", "isotope": "75As", "quadrupole_coupling_size_MHz": 10.6, "highest_NQR_line_MHz": 5.31}}}, "ground_state": {"method": "r²SCAN", "program": "dft", "energy_above_hull_meV_per_atom": 0, "magnetic_order": "antiferromagnetic"}, "notes_on_the_results": {"notes": ["By Löwdin's projections, As's p orbital along the axis of Vzz holds 1.55 electrons, and the two across it 1.50 each on average. These counts move charge from anions to cations, so they compare only between sites with like neighbours, and to about 0.03 electron. In our tests an imbalance of under 0.2 electron followed the gradient poorly.", "The remaining notes are on the crystal's structure and ground state.", "Without a U, the gap in r²SCAN of a compound with moments on an open d shell can be several times too narrow."]}, "run_times": {"this_property": ["r²SCAN single point with electric field gradients (6 atoms, 294 k-points, spin-polarised): 25 s on 4 vCPUs (AMD EPYC).", "r²SCAN single point (6 atoms, 294 k-points, spin-polarised): 24 s on 4 vCPUs (AMD EPYC).", "Together these used 3.3 vCPU-minutes."]}}